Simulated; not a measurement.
{"formula": "PbSO4", "space_group": "Pnma", "property": "relaxed structure and ground state", "method": {"name": "B3LYP", "program": "dft", "in_general": "The crystal is relaxed with density functional theory in a plane-wave PAW code, using B3LYP, a hybrid functional that was fitted to molecules, with a fifth of exact exchange, with spin. DFT starts from a learned potential's guess (PET-MAD or PET-OMat) where that lies near the starting structure, and from the starting structure too where the guess goes far. A few collinear magnetic orders are tried wherever a moment survives, and the relaxation keeps the starting symmetry unless such an order lowers it. All this is at 0 K, for perfectly ordered crystals, without zero-point energy, spin–orbit coupling, a Hubbard U or long-range dispersion forces. Here r²SCAN relaxes each crystal first and searches its magnetic orders. B3LYP then relaxes it again on a coarser k-mesh, and its energy is corrected to the usual mesh by the change that r²SCAN shows between the two. In HSE06, where we tested it, that leaves an error of about 2 meV per atom in an insulator, and up to 20 in a metal. Where both functionals give a crystal no moments and a gap of over 0.15 eV, and r²SCAN shows that the coarser mesh displaces its structure, that is corrected in the same way.", "caveats": ["Spin–orbit coupling, which is left out, may narrow this gap. In our tests on 186 insulators with lead, pooled over methods from PBE and r²SCAN to hybrids and G₀W₀, it took 0.3 eV off the gap in the median, and up to 1.4."]}, "structure": {"cell": {"a": 8.625, "b": 5.597, "c": 7.165}, "sites": [["Pb", "4c", 0.2072, 0.25, 0.1778], ["S", "4c", 0.0654, 0.25, 0.6757], ["O", "4c", 0.1901, 0.25, 0.5331], ["O", "4c", 0.4101, 0.25, 0.9067], ["O", "8d", 0.0845, 0.0327, 0.7948]], "relaxed_in": "B3LYP", "starting_structure": "a measured one from the Crystallography Open Database", "before_relaxation": {"space_group": "Pnma", "cell": {"a": 8.48, "b": 5.398, "c": 6.958}, "sites": [["Pb", "4c", 0.1878, 0.25, 0.1672], ["S", "4c", 0.0638, 0.25, 0.6837], ["O", "4c", 0.1928, 0.25, 0.5474], ["O", "4c", 0.4079, 0.25, 0.9047], ["O", "8d", 0.0809, 0.0253, 0.809]]}}, "values": {"volume_Å3_per_atom": 14.41, "density_g_per_cm3": 5.82, "formation_energy_eV_per_atom": -1.477, "band_gap_eV": 5.84, "least_direct_gap_eV": 6.06, "magnetic_order": "none"}, "measured": ["Measured at an unlisted temperature: a = 8.480 Å, b = 5.398 Å and c = 6.958 Å (Antao, American Mineralogist, 2012; COD 9015524). The relaxed volume is 8.6% larger. In the measured cell, the relaxed fractional coordinates put every atom within 0.18 Å of its measured place."], "notes_on_the_results": {"notes": ["Relaxed PbSO₄: space group Pnma, 24 atoms in the primitive cell, 14.41 Å³ per atom, 5.82 g/cm³", "Neighbours: Pb has 6 O (4 at 2.54 to 2.61 and 2 at 2.98 Å) [4 more O at 3.11 to 3.18 Å]. S has 4 O (1 at 1.46, 1 at 1.48 and 2 at 1.49 Å). O1 has 1 S at 1.48 Å and 1 Pb at 2.55 Å (S–O–Pb 137°). O2 has 1 S at 1.46 Å and 1 Pb at 2.61 Å (S–O–Pb 156°). O3 has 1 S at 1.49 Å and 2 Pb at 2.54 and 2.98 Å.", "Formation energy: −1.477 eV per atom, from fcc Pb (space group Fm-3m), orthorhombic S₈ (space group Fddd) and O₂ molecules.", "Magnetism: no moments.", "r²SCAN had relaxed the crystal to 13.33 Å³ per atom.", "Band gap (B3LYP): 5.84 eV, indirect, from a point near k = (0, 0.27, 0) to the zone-boundary point k = (0, 0.5, 0.5). The least direct gap is 6.06 eV, at the zone-boundary point k = (0, 0.5, 0.5). Spin–orbit coupling, which is left out, may narrow this gap. In our tests on 186 insulators with lead, pooled over methods from PBE and r²SCAN to hybrids and G₀W₀, it took 0.3 eV off the gap in the median, and up to 1.4. On this structure r²SCAN's gap is 4.55 eV, and its least direct gap is 4.73 eV. Here k is in the reciprocal axes of the conventional cell."]}, "run_times": {"this_calculation": ["r²SCAN single point, 2 runs (24 atoms): 9 s (12 k-points) and 35 s (36 k-points, spin-polarised) on 4 vCPUs.", "r²SCAN single point (24 atoms, 120 k-points): 5 s on 16 vCPUs (AMD EPYC).", "r²SCAN relaxation, 2 runs (24 atoms): 10 s (120 k-points, 2 steps) and 30 s (36 k-points, 10 steps) on 16 vCPUs (AMD EPYC).", "B3LYP relaxation (24 atoms, 12 k-points, 11 steps): 5.3 min on 16 vCPUs (Intel Xeon).", "r²SCAN single point with band energies (24 atoms, 24 k-points, bands at 55 k-points): 8 s on 16 vCPUs (AMD EPYC).", "r²SCAN single point with band energies, 2 runs (24 atoms, 24 k-points): 13 s (bands at 19 k-points) and 28 s (bands at 7 k-points) on 4 vCPUs.", "B3LYP single point with band energies (24 atoms, 16 k-points, bands at 1 k-point): 34 s on 16 vCPUs (AMD EPYC).", "Together these used 1.9 vCPU-hours."]}}